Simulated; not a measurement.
{"material": "amorphous Mo₄₄B₄₀N₁₀W₆", "nominal_atomic_percent": {"B": 40.0, "Mo": 44.0, "N": 10.0, "W": 6.0}, "how_its_cells_were_made": "The learned potential PET-MAD-S 1.6 cooled 6 melts of about 100 atoms (starting temperature 3300 to 3700 K) at 91 to 100 K/ps, with its pressure corrected to DFT's, to 45% of their starting temperature, and then to 300 K in a few ps. VASP, in r²SCAN at one k-point, without spin, then relaxed each glass's atoms and volume at 0 K. Springs keep nitrogen atoms from pairing while a cell is hot, so a real melt might lose that nitrogen as gas. So fast a quench leaves more disorder than a real glass has, and the composition may really crystallise or unmix.", "cell": "Number 4 of 6. One cell's values scatter about the glass's.", "atoms_in_the_cell": {"B": 40, "Mo": 44, "N": 10, "W": 6}, "structure": {"method": "A learned potential's quench, relaxed in r²SCAN by VASP.", "cubic_cell_side_angstrom": 10.343, "positions_angstrom": {"B": [[3.83, 5.51, 8.77], [2.83, 5.0, 0.05], [9.22, 8.27, 0.34], [1.27, 0.66, 8.12], [1.06, 5.27, 0.58], [5.02, 1.1, 9.41], [7.55, 4.24, 6.52], [0.95, 0.82, 1.16], [0.55, 7.98, 10.18], [0.45, 3.52, 6.0], [4.47, 2.69, 5.0], [1.52, 4.32, 9.36], [10.16, 4.37, 1.46], [8.02, 8.33, 6.45], [0.89, 7.06, 7.03], [10.29, 4.06, 10.15], [2.61, 3.54, 3.15], [5.31, 9.16, 4.63], [3.24, 2.13, 3.89], [9.54, 10.26, 1.59], [7.4, 4.12, 0.72], [4.46, 7.66, 5.13], [5.84, 2.72, 8.59], [5.89, 8.03, 1.81], [8.25, 6.35, 3.18], [7.59, 8.93, 8.07], [3.29, 9.15, 0.86], [1.58, 6.93, 0.76], [4.32, 4.75, 0.9], [0.82, 9.38, 5.62], [5.21, 6.79, 8.32], [8.84, 1.45, 8.88], [9.32, 9.83, 3.39], [2.44, 1.93, 7.96], [9.83, 0.02, 4.99], [6.2, 9.21, 3.15], [1.17, 5.14, 5.32], [6.72, 2.76, 7.07], [5.45, 6.54, 6.22], [2.24, 8.6, 9.93]], "Mo": [[8.01, 3.7, 8.76], [5.89, 5.07, 9.75], [5.25, 0.89, 3.86], [1.2, 1.34, 6.01], [6.72, 7.34, 4.56], [2.78, 5.53, 2.35], [1.78, 3.07, 1.04], [0.11, 10.15, 9.77], [7.74, 1.03, 2.66], [10.05, 5.12, 7.5], [6.91, 0.77, 7.98], [2.37, 4.09, 7.2], [1.0, 8.81, 1.85], [5.3, 10.05, 1.11], [4.33, 9.22, 9.02], [8.11, 8.34, 2.22], [8.58, 5.91, 0.53], [1.71, 6.47, 9.0], [9.5, 8.01, 4.65], [7.92, 10.13, 10.17], [7.36, 6.36, 7.4], [6.57, 2.14, 0.31], [3.14, 9.78, 5.24], [3.35, 6.72, 6.94], [8.85, 2.3, 6.47], [0.5, 3.81, 3.63], [4.58, 5.4, 4.48], [4.03, 7.04, 0.31], [1.92, 7.59, 4.96], [1.82, 9.01, 7.62], [6.71, 7.81, 9.94], [8.24, 4.04, 2.73], [0.39, 1.13, 3.25], [0.44, 2.59, 8.58], [3.92, 8.17, 2.98], [9.44, 7.69, 8.55], [4.61, 3.24, 2.46], [7.51, 10.04, 5.04], [5.29, 4.48, 7.21], [8.93, 5.24, 5.09], [9.44, 2.23, 0.8], [0.13, 6.29, 2.65], [2.9, 0.48, 2.33], [4.38, 1.48, 7.18]], "N": [[9.27, 2.36, 2.96], [2.26, 1.08, 4.22], [2.62, 5.46, 5.49], [0.29, 6.36, 5.79], [5.74, 1.51, 2.01], [3.93, 3.3, 6.17], [8.72, 5.73, 8.87], [2.02, 7.31, 3.0], [6.13, 4.38, 3.42], [3.84, 9.84, 7.13]], "W": [[2.69, 0.74, 9.94], [5.69, 8.71, 6.82], [3.83, 3.15, 9.51], [6.67, 3.01, 4.8], [9.5, 10.12, 7.2], [6.08, 5.86, 2.03]]}}, "density": {"method": "The volume that VASP's r²SCAN gave after the learned potential's quench.", "known_error": "Against 31 measured amorphous metals it was 3% high on average, and its root-mean-square error in a change was 9%.", "g_per_cm3": 8.85}, "resistivity": {"method": "Calculated by the Kubo–Greenwood formula, in r²SCAN without spin, by our plane-wave PAW DFT code, at 500 eV on a shifted 3×3×3 mesh. The formula's delta function is broadened to a half-width of 0.1 eV at 1/e of its height. The conductivity is averaged over the axes. The structure is VASP's relaxed one, with no thermal motion, so the temperature enters only by the Fermi function. Spin–orbit coupling, localisation beyond the cell, and a real sample's impurities, voids and surfaces are left out.", "known_error": "It narrowly missed our bar on 93 measured amorphous metals with under 40% of Mn, Fe and Co. It was about 10% low on average, and the root-mean-square error of the logarithm was 26% (32% among films), against 53% for one constant. By a split made afterwards, the 71 that are based on transition metals give 21% against 28%, with 83% of clearly different pairs in the right order, where our bar is 85%. All ten that measure over 300 µΩ cm came out at 0.4 to 0.7 of that. Only one of the 93 held nitrogen, and none was a boride or phosphide of an early transition metal.", "cautions": ["Some of these results are doubtful; see the notes after them."], "at_300_k_microohm_cm": 188.0, "at_other_broadenings_microohm_cm": {"0.05 eV": 200.0, "0.2 eV": 179.0, "0.4 eV": 162.0}, "notes_on_the_results": {"cautions": ["In this cell, the program found no broadening at which the conductivity is level at 300 K.", "Among the checked alloys that were calculated at 100 to 200 µΩ cm, one constant did as well as this method (22%), so a small difference from another such alloy may not be real."]}}, "density_of_states": {"method": "Our sums over the same levels, in r²SCAN without spin, by our plane-wave PAW DFT code, each broadened by exp(−x²/s²) with s = 0.15 eV, and counting both spins.", "known_error": "It wasn't checked against measurements. A measured Sommerfeld coefficient is larger than the bare one, by the electrons' coupling to vibrations and spins.", "at_the_fermi_level_per_ev_and_atom": 0.42}, "run_times": ["r²SCAN ground state and Kubo–Greenwood sums in our DFT code (100 atoms): 91 s on 16 vCPUs (AMD EPYC)."]}